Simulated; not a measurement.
{"formula": "HfZrAu2Ga2", "space_group": "P-6m2", "property": "electric field gradients and quadrupole couplings", "method": {"name": "r²SCAN", "program": "dft", "known_error": "These runs use's own PAW data, which differ from the ground state's."}, "notes": ["The gradients are for atoms at rest. Vzz is the tensor's principal value of largest size. A coupling is the size of eQVzz/h, for the isotope's tabulated quadrupole moment Q (Stone, IAEA, INDC(NDS)-0833, 2021).", "Spin–orbit coupling is left out, which can move the gradients at and beside Hf and Au. In our tests it moved some heavy elements' by next to nothing, and Bi's in Bi₂Se₃ by over half."], "caution": "Some of these results are doubtful; see the notes after them.", "structure": {"cell": {"a": 4.322, "c": 6.802}, "sites": [["Hf", "1a", 0, 0, 0], ["Zr", "1b", 0, 0, 0.5], ["Au", "2h", "1/3", "2/3", 0.2085], ["Ga", "2i", "2/3", "1/3", 0.2898]], "relaxed_in": "r²SCAN", "starting_structure": "a calculated one, made by putting other elements into a structure from the Materials Project or the Crystallography Open Database and relaxing it with the learned potential PET-OMat"}, "values": {"sites": {"Hf": {"Vzz_1e21_V_per_m2": -9.58, "asymmetry": 0.0, "isotope": "177Hf", "quadrupole_coupling_size_MHz": 780, "highest_NQR_line_MHz": 167}, "Zr": {"Vzz_1e21_V_per_m2": -6.51, "asymmetry": 0.0, "isotope": "91Zr", "quadrupole_coupling_size_MHz": 27.7, "highest_NQR_line_MHz": 8.31}, "Au": {"Vzz_1e21_V_per_m2": 4.71, "asymmetry": 0.0, "Vzz_axis": "along c (towards a neighbouring Au)", "isotope": "197Au", "quadrupole_coupling_size_MHz": 62.3, "highest_NQR_line_MHz": 31.1}, "Ga": {"Vzz_1e21_V_per_m2": 7.62, "asymmetry": 0.0, "isotope": "69Ga", "quadrupole_coupling_size_MHz": 31.5, "highest_NQR_line_MHz": 15.8}}}, "ground_state": {"method": "r²SCAN", "program": "dft", "energy_above_hull_meV_per_atom": 0, "magnetic_order": "none"}, "notes_on_the_results": {"notes": ["By Löwdin's projections in the DFT code, Au's d orbitals hold 9.47 electrons, and dxy + dx²−y² − (dxz + dyz)/2 − dz² is −0.08, with z along the axis of Vzz. These counts move charge from anions to cations, so they compare only between sites with like neighbours, and to about 0.03 electron. A positive imbalance makes Vzz more positive, but uneven p orbitals, which aren't counted, often outweigh it.", "The gradient at Au is less sure than the known error says. Those of linear gold(I) were 11 to 38% too small, and those of square-planar gold(III) up to 1.9 mm/s off, most of all where the measured one is near zero.", "At Hf, Zr and Ga, a coarser mesh of k-points may change the gradient by up to a quarter, or by 0.04 × 10²¹ V/m² where it is small."]}, "run_times": {"this_property": ["r²SCAN single point with electric field gradients (6 atoms, 4,332 k-points): 1.7 min on 4 vCPUs (Intel Xeon).", "r²SCAN single point with electric field gradients on a coarser k-mesh as a check (6 atoms, 2,250 k-points): 60 s on 4 vCPUs (Intel Xeon).", "r²SCAN single point (6 atoms, 1,152 k-points): 32 s on 4 vCPUs (AMD EPYC).", "Together these used 13 vCPU-minutes."]}}